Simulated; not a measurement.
{"formula": "LaIr2GeSi", "space_group": "I4mm", "property": "electron–phonon coupling and superconductivity", "method": {"name": "Harmonic phonons and their coupling to the electrons by linear response in r²SCAN, without spin–orbit coupling, and then the isotropic Eliashberg equations, with an assumed μ* of 0.13, the conventional value (arXiv:cond-mat/9604124), which we take at the phonons' root mean square energy", "program": "dft", "known_error": "In our tests on 39 superconductors it gave 0.3 to 5.5 times the measured transition temperature, and typically 1.3 times, on 20 its λ was typically 1.5 times the value inferred from experiment, and a few metals that hardly superconduct, or don't, got transitions of up to 12 K."}, "notes": ["The mesh of phonons stands for a supercell 12 Å wide. The electrons' smearing of 0.4 eV, with which the phonons were calculated, can hide a weak charge-density wave. For the sums over the Fermi surface, the phonons and their coupling were interpolated onto a much denser mesh.", "Spin–orbit coupling is left out, which may matter with Ir.", "A transition temperature of zero means that none was found down to 0.1 K."], "caution": "Some of these results are doubtful; see the notes after them.", "values": {"electron_phonon_coupling_lambda": 0.25, "lambda_by_the_element_that_moves": {"La": 0.07, "Ir": 0.11, "Ge": 0.04, "Si": 0.03}, "three_lowest_branches_share_of_lambda_percent": 30, "most_strongly_coupled_share_of_the_zone_that_gives_half_of_lambda_percent": 43, "superconducting_temperature_K": 0.0, "superconducting_temperature_at_other_mu_star_K": {"0.10": 0, "0.16": 0}, "superconducting_temperature_anisotropic_K": 0.0, "sommerfeld_coefficient_with_phonon_enhancement_mJ_per_K2_per_mol_of_formula_units": 4.3, "states_of_both_spins_at_fermi_level_per_eV_per_atom": 0.29, "plasma_energy_eV": 4.1, "root_mean_square_fermi_speed_1e6_m_per_s": 0.63, "coupling_weighted_logarithmic_mean_phonon_energy_meV": 17, "coupling_weighted_root_mean_square_phonon_energy_meV": 22, "lambda_times_mean_square_phonon_energy_meV2": 120, "phonon_energy_below_which_half_of_lambda_lies_meV": 15, "highest_phonon_energy_meV": 48}, "structure": {"cell": {"a": 4.159, "c": 10.507}, "sites": [["La", "2a", 0, 0, 0], ["Ir", "4b", 0, 0.5, 0.2443], ["Ge", "2a", 0, 0, 0.3763], ["Si", "2a", 0, 0, 0.6329]], "relaxed_in": "r²SCAN", "starting_structure": "a guess, made by putting other elements into another crystal's structure, and relaxing or resizing it with learned potentials"}, "ground_state": {"method": "r²SCAN", "program": "dft", "energy_above_hull_meV_per_atom": 0, "magnetic_order": "none"}, "notes_on_the_results": {"notes": ["The density of states is averaged over much less than 0.1 eV, and a mean over that range differs from it.", "With an eighth of the points on the mesh for the Fermi surface, λ comes out within 1%. The full mesh's density of states is within 3% of the converged one. The phonons' own mesh wasn't refined. At q = (0.5, 0, 0.5) in the reciprocal axes of the cell that is given, where a distortion would double the primitive cell, the phonons are merely interpolated, so an instability there could be missed."]}, "run_times": {"this_property": ["r²SCAN single point, 2 runs (5 atoms): 4 s (128 k-points) and 16 s (972 k-points) on 4 vCPUs.", "r²SCAN relaxation (5 atoms, 400 k-points, 2 steps): 12 s on 4 vCPUs (Intel Xeon).", "r²SCAN DFPT electron–phonon coupling with its ground state, Boltzmann resistivity and Eliashberg equations (5 atoms, 432 k-points, 16-point q-mesh, 8,192-point fine k- and q-mesh): 60 min on 16 vCPUs (Intel Xeon).", "Together these used 16 vCPU-hours."]}}